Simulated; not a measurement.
{"formula": "AgMg5O6", "space_group": "C2/m", "property": "altermagnetism and spin splitting", "method": {"name": "r²SCAN", "program": "dft", "known_error": "Its classing of a given order agreed with a second analysis for all 137 antiferromagnets in our tests, so it is as sure as the calculated order and structure."}, "notes": ["These values belong to the calculated collinear order, which may well not be the real one, and another order would have others.", "The remaining notes are on the crystal's structure and ground state.", "r²SCAN can choose the wrong magnetic order, or give one to a crystal that really has none."], "caution": "The crystal's structure or ground state is in some doubt; see the notes after the results.", "values": {"is_altermagnet": false, "largest_spin_moment_within_a_sphere_μB": 0.43}, "structure": {"cell": {"a": 5.367, "b": 8.988, "c": 5.362, "beta": 112.58}, "sites": [["Ag", "2a", 0, 0, 0], ["Mg", "2d", 0, 0.5, 0.5], ["Mg", "4g", 0, 0.3361, 0], ["Mg", "4h", 0, 0.162, 0.5], ["O", "4i", 0.2742, 0, 0.7247], ["O", "8j", 0.2441, 0.3245, 0.7467]], "relaxed_in": "r²SCAN", "starting_structure": "a calculated one from the Alexandria database"}, "ground_state": {"method": "r²SCAN", "program": "dft", "energy_above_hull_meV_per_atom": 86, "magnetic_order": "antiferromagnetic"}, "notes_on_the_results": {"notes": ["In the calculated order, spins are parallel out to 5.23 Å, and opposed in half of the Ag–Ag pairs at 5.36 Å and in all at 5.95 Å. The real crystal's pattern can be another.", "It isn't an altermagnet, since a translation takes one spin's atoms to the other's, which makes the two spins' bands the same at every k-point. None of the orders that were searched is one.", "The remaining notes are on the crystal's structure and ground state.", "Without a U, the gap in r²SCAN of a compound with moments on an open d shell can be several times too narrow."]}}